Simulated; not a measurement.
{"formula": "YV2Ru2", "space_group": "I4/mmm", "property": "Mössbauer parameters", "of": {"nucleus": "99Ru"}, "method": {"name": "r²SCAN", "program": "dft", "known_error": "In our tests its isomer shifts missed 11 measured ones by 0.06 mm/s on average, of a range of 1.9."}, "notes": ["The parameters are for atoms at rest. Velocities are for the γ ray of 89.4 keV. The coupling is eQVzz, for the excited level's tabulated quadrupole moment Q of +231 mb (Stone, IAEA, INDC(NDS)-0833, 2021).", "The hyperfine field rests on the calculated magnetic order, leaves out its orbital and dipolar parts, which can be as large, and isn't given as a value. In our tests on two oxides, with parallel spins, it was 0.9 and 2.9 times the measured one.", "The isomer shift is against Ru metal, from the density at the nucleus by a straight line that is fitted to the measured shifts of 11 sites. Four of those are complex ions, which we calculated in salts of our own choice. We haven't compared this nucleus's calculated couplings with measured ones.", "The gradients are those of the magnetic state, whose order, uneven filling of the orbitals or slight distortion can give a site a gradient or an asymmetry that the structure's symmetry forbids."], "caution": "The crystal's structure or ground state is in some doubt; see the notes after the results.", "structure": {"cell": {"a": 4.129, "c": 10.312}, "sites": [["Y", "2a", 0, 0, 0], ["V", "4d", 0, 0.5, 0.25], ["Ru", "4e", 0, 0, 0.3746]], "relaxed_in": "r²SCAN", "starting_structure": "a calculated one from the Alexandria database"}, "values": {"sites": {"Ru": {"isomer_shift_mm_per_s": 0.43, "quadrupole_coupling_mm_per_s": -0.76, "Vzz_1e21_V_per_m2": -9.78, "asymmetry": 0, "Vzz_axis": "along c (towards a neighbouring Ru)", "contact_hyperfine_field_T": null}}}, "ground_state": {"method": "r²SCAN", "program": "dft", "energy_above_hull_meV_per_atom": 74, "magnetic_order": "antiferromagnetic", "kind_of_order_is_decided_in_this_method": false}, "notes_on_the_results": {"notes": ["At Ru the calculation gives a contact hyperfine field of zero.", "By Löwdin's projections, Ru's d orbitals hold 7.42 electrons, and dxy + dx²−y² − (dxz + dyz)/2 − dz² is −0.02, with z along the axis of Vzz. These counts move charge from anions to cations, so they compare only between sites with like neighbours, and to about 0.03 electron. A positive imbalance makes Vzz more positive, but uneven p orbitals, which aren't counted, often outweigh it.", "The remaining notes are on the crystal's structure and ground state.", "The magnetic order is undecided, since the lowest states are too close to rank with confidence. DFT often gives a metal weak moments that the real one lacks, so this one's may not be real."]}, "run_times": {"this_property": ["r²SCAN single point with electric field gradients (5 atoms, 4,608 k-points, spin-polarised): 58 s on 16 vCPUs (AMD EPYC).", "r²SCAN single point with electric field gradients (5 atoms, 2,048 k-points, spin-polarised): 2.2 min on 4 vCPUs (Intel Xeon).", "r²SCAN single point (5 atoms, 972 k-points, spin-polarised): 65 s on 4 vCPUs (AMD EPYC).", "Together these used 29 vCPU-minutes."]}}